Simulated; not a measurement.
{"formula": "CuCrO2", "space_group": "R-3m", "property": "altermagnetism and spin splitting", "method": {"name": "r²SCAN+U (U = 1 eV on Cr)", "program": "dft", "known_error": "Its classing of a given order agreed with a second analysis for all 137 antiferromagnets in our tests, so it is as sure as the calculated order and structure."}, "notes": ["These values belong to the calculated collinear order, which may well not be the real one, and another order would have others.", "The remaining notes are on the crystal's structure and ground state.", "In our tests on oxides, the gap in r²SCAN with a U missed measured ones by 0.5 eV on average, and was about as often too wide as too narrow.", "r²SCAN+U can choose the wrong magnetic order, or give one to a crystal that really has none."], "caution": "The crystal's structure or ground state is in some doubt; see the notes after the results.", "structure": {"cell": {"a": 2.972, "c": 17.095}, "sites": [["Cu", "3a", 0, 0, 0], ["Cr", "3b", 0, 0, 0.5], ["O", "6c", 0, 0, 0.1074]], "relaxed_in": "r²SCAN+U (U = 1 eV on Cr)", "starting_structure": "a measured one from the Crystallography Open Database"}, "values": {"is_altermagnet": false, "largest_spin_moment_within_a_sphere_μB": 2.44}, "measured": ["Measured: ordered moment 2.8 μB (for Cr, give or take 0.2, the largest moment of an elliptical helix, at 5 K, by neutron diffraction, on a single crystal).", "Measured: ordered moment 2.8 μB (single crystal, for Cr, 5 K, neutron diffraction)."], "ground_state": {"method": "r²SCAN+U", "program": "dft", "energy_above_hull_meV_per_atom": 0, "magnetic_order": "antiferromagnetic"}, "notes_on_the_results": {"notes": ["In the calculated order, spins are opposed in 2/3 of the Cr–Cr pairs at 2.97 Å. The real crystal's pattern can be another.", "It isn't an altermagnet, since a translation takes one spin's atoms to the other's, which makes the two spins' bands the same at every k-point. None of the orders that were searched is one.", "The remaining notes are on the crystal's structure and ground state.", "In its magnetic order, a distortion strains the crystal by up to 0.7%, which is averaged out in the structure that is given."]}}